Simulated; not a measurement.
{"formula": "Ca3PdGa3Si2", "space_group": "P-62m", "property": "electric field gradients and quadrupole couplings", "method": {"name": "r²SCAN", "program": "our DFT code", "known_error": "In our tests on 74 crystals, 83 quadrupole couplings of various elements lay typically 10% from the measured ones, and within 25% four times in five, though small ones can be far off."}, "notes": ["The gradients are for atoms at rest. Vzz is the tensor's principal value of largest size. A coupling is the size of eQVzz/h, for the isotope's tabulated quadrupole moment Q (Stone, IAEA, INDC(NDS)-0833, 2021).", "The gradient at Pd is what is left of large parts that cancel. In our repeats of gradients over 0.3 × 10²¹ V/m² that passed our other checks, our DFT code's and VASP's sizes differed by over a quarter at 3 of 36 sites of Pd and 12 of 55 of Pt."], "caution": "Some of these results are doubtful; see the notes after them.", "values": {"sites": {"Ca": {"Vzz_1e21_V_per_m2": -0.72, "asymmetry": 0.04, "isotope": "43Ca", "quadrupole_coupling_size_MHz": 0.709, "highest_NQR_line_MHz": 0.152}, "Pd": {"Vzz_1e21_V_per_m2": 0.51, "asymmetry": 0.0, "isotope": "105Pd", "quadrupole_coupling_size_MHz": 8.16, "highest_NQR_line_MHz": 2.45}, "Ga": {"Vzz_1e21_V_per_m2": -5.88, "asymmetry": 0.07, "Vzz_axis": "along c", "isotope": "69Ga", "quadrupole_coupling_size_MHz": 24.3, "highest_NQR_line_MHz": 12.2}, "Si": {"Vzz_1e21_V_per_m2": -6.1, "asymmetry": 0.0}}}, "structure": {"cell": {"a": 6.856, "c": 4.38}, "sites": [["Ca", "3f", 0.4225, 0, 0], ["Pd", "1a", 0, 0, 0], ["Ga", "3g", 0.7609, 0, 0.5], ["Si", "2d", "1/3", "2/3", 0.5]], "relaxed_in": "r²SCAN", "starting_structure": "a calculated one from the Alexandria database"}, "ground_state": {"method": "r²SCAN", "program": "our DFT code", "energy_above_hull_meV_per_atom": 81, "magnetic_order": "none"}, "notes_on_the_results": {"notes": ["By Löwdin's projections, Ga's p orbital along the axis of Vzz holds 0.92 electrons, and the two across it 0.68 each on average. These counts move charge from anions to cations, so they compare only between sites with like neighbours, and to about 0.03 electron. In our tests such counts followed large changes of a gradient, but not always those of about 10%.", "At Ca, Pd and Si, a coarser mesh of k-points may change the gradient by up to a quarter, or by 0.04 × 10²¹ V/m² where it is small."]}, "run_times": {"this_property": ["Our DFT code, r²SCAN single point with electric field gradients (9 atoms, 2,736 k-points): 16 s on 16 vCPUs (AMD EPYC).", "Our DFT code, r²SCAN single point with electric field gradients (9 atoms, 1,500 k-points): 33 s on 4 vCPUs (AMD EPYC).", "Our DFT code, r²SCAN single point (9 atoms, 539 k-points): 22 s on 4 vCPUs (AMD EPYC).", "Together these used 7.9 vCPU-minutes."]}}